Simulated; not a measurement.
{"formula": "Pd2InGa", "space_group": "P6_3/mmc", "property": "electric field gradients and quadrupole couplings", "method": {"name": "r²SCAN", "program": "our DFT code", "known_error": "In our tests on 74 crystals, 83 quadrupole couplings of various elements lay typically 10% from the measured ones, and within 25% four times in five, though small ones can be far off."}, "notes": ["The gradients are for atoms at rest. Vzz is the tensor's principal value of largest size. A coupling is the size of eQVzz/h, for the isotope's tabulated quadrupole moment Q (Stone, IAEA, INDC(NDS)-0833, 2021).", "Spin–orbit coupling is left out, which can move the gradients at and beside In. In our tests it moved some heavy elements' by next to nothing, and Bi's in Bi₂Se₃ by over half.", "The gradient at Pd is what is left of large parts that cancel. In our repeats of gradients over 0.3 × 10²¹ V/m² that passed our other checks, our DFT code's and VASP's sizes differed by over a quarter at 3 of 36 sites of Pd and 12 of 55 of Pt."], "caution": "Some of these results are doubtful; see the notes after them.", "values": {"sites": {"Pd": {"Vzz_1e21_V_per_m2": -6.97, "asymmetry": 0.0, "isotope": "105Pd", "quadrupole_coupling_size_MHz": 111, "highest_NQR_line_MHz": 33.4}, "In": {"Vzz_1e21_V_per_m2": 2.85, "asymmetry": 0.0, "isotope": "115In", "quadrupole_coupling_size_MHz": 53.2, "highest_NQR_line_MHz": 8.87}, "Ga": {"Vzz_1e21_V_per_m2": 10.6, "asymmetry": 0.0, "Vzz_axis": "along c", "isotope": "69Ga", "quadrupole_coupling_size_MHz": 43.9, "highest_NQR_line_MHz": 21.9}}}, "structure": {"cell": {"a": 4.174, "c": 9.096}, "sites": [["Pd", "4f", "1/3", "2/3", 0.5914], ["In", "2c", "1/3", "2/3", 0.25], ["Ga", "2a", 0, 0, 0]], "relaxed_in": "r²SCAN", "starting_structure": "a calculated one from the Alexandria database"}, "ground_state": {"method": "r²SCAN", "program": "our DFT code", "energy_above_hull_meV_per_atom": 10, "magnetic_order": "none"}, "notes_on_the_results": {"notes": ["By Löwdin's projections, Ga's p orbital along the axis of Vzz holds 0.52 electrons, and the two across it 0.74 each on average. These counts move charge from anions to cations, so they compare only between sites with like neighbours, and to about 0.03 electron. In our tests such counts followed large changes of a gradient, but not always those of about 10%.", "At Pd and In, a coarser mesh of k-points may change the gradient by up to a quarter, or by 0.04 × 10²¹ V/m² where it is small."]}, "run_times": {"this_property": ["Our DFT code, r²SCAN single point with electric field gradients (8 atoms, 3,600 k-points): 11 s on 16 vCPUs (AMD EPYC).", "Our DFT code, r²SCAN single point with electric field gradients (8 atoms, 1,575 k-points): 19 s on 4 vCPUs (AMD EPYC).", "Our DFT code, r²SCAN single point (8 atoms, 864 k-points): 24 s on 4 vCPUs (AMD EPYC).", "Together these used 5.8 vCPU-minutes."]}}